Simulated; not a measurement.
{"material": "amorphous Hf₇₄Al₁₉Si₇ oxide", "nominal_atomic_percent": {"Al": 6.54, "Hf": 25.47, "O": 65.58, "Si": 2.41}, "how_its_cells_were_made": "The learned potential PET-MAD-S 1.6 cooled 6 melts of about 99 atoms (starting temperature 4100 to 4500 K) at 91 to 99 K/ps, with its pressure corrected to DFT's, to 45% of their starting temperature, and then to 300 K in a few ps. VASP, in r²SCAN+rVV10 without spin, then relaxed each glass's atoms and volume at 0 K. Springs kept the hot anions from pairing. So fast a quench leaves more disorder than a real glass has, and the composition may really crystallise or unmix.", "cell": "Number 6 of 6. One cell's values scatter about the glass's.", "atoms_in_the_cell": {"Al": 6, "Hf": 25, "O": 65, "Si": 3}, "structure": {"method": "A learned potential's quench, last relaxed in r²SCAN+rVV10 by our DFT code.", "cubic_cell_side_angstrom": 10.509, "positions_angstrom": {"Al": [[4.61, 7.61, 7.91], [5.51, 6.14, 0.07], [3.94, 3.32, 7.37], [9.04, 3.84, 2.2], [7.24, 8.24, 6.96], [2.48, 9.54, 9.25]], "Hf": [[7.54, 10.43, 2.78], [7.19, 2.76, 0.12], [3.03, 1.48, 2.82], [9.58, 5.53, 6.2], [3.6, 3.17, 0.08], [5.16, 0.68, 8.27], [8.18, 9.91, 10.14], [9.33, 8.55, 4.78], [1.02, 4.58, 8.61], [9.71, 7.38, 8.75], [5.39, 4.37, 2.49], [0.26, 1.83, 0.01], [10.27, 1.52, 4.67], [6.97, 5.02, 8.05], [8.12, 7.1, 1.69], [2.6, 6.89, 0.11], [4.77, 9.67, 1.06], [3.58, 7.8, 3.57], [6.87, 2.64, 5.54], [0.68, 6.31, 3.11], [0.96, 9.75, 1.93], [1.96, 7.87, 6.52], [5.06, 5.75, 5.41], [5.5, 9.91, 5.09], [2.49, 0.47, 5.7]], "O": [[8.02, 4.35, 6.14], [9.63, 2.98, 3.59], [1.82, 8.85, 0.25], [3.35, 4.21, 5.79], [8.81, 1.93, 6.24], [5.31, 7.76, 4.66], [6.36, 6.17, 1.64], [6.75, 0.72, 9.43], [8.96, 7.51, 6.66], [9.27, 3.05, 0.6], [7.34, 3.75, 2.1], [2.22, 9.81, 7.45], [9.44, 0.7, 8.57], [3.43, 9.2, 5.29], [6.85, 9.08, 0.88], [6.74, 4.76, 10.01], [3.94, 1.07, 1.08], [5.59, 9.79, 3.01], [4.1, 0.97, 4.46], [5.91, 4.03, 4.38], [2.91, 4.27, 8.45], [5.43, 3.05, 0.91], [7.64, 1.03, 1.19], [1.4, 0.28, 3.84], [5.56, 4.0, 6.94], [0.05, 8.28, 2.88], [0.2, 9.05, 8.43], [9.93, 10.41, 0.67], [2.26, 6.85, 2.04], [6.03, 1.05, 6.49], [10.33, 2.94, 8.5], [6.91, 1.27, 4.11], [8.0, 8.37, 3.12], [4.47, 7.71, 0.63], [8.99, 5.5, 8.28], [3.97, 5.21, 0.32], [1.53, 3.41, 10.41], [9.51, 5.58, 2.04], [3.77, 6.73, 6.62], [4.32, 5.84, 3.5], [4.69, 2.52, 9.0], [5.64, 6.61, 8.91], [7.74, 2.91, 8.47], [9.33, 10.5, 3.83], [3.1, 9.48, 2.39], [4.15, 10.01, 9.56], [1.77, 2.36, 4.8], [3.5, 3.34, 2.35], [9.06, 7.82, 0.13], [1.36, 4.67, 3.89], [7.92, 8.62, 8.57], [5.48, 9.06, 7.28], [9.66, 6.49, 4.5], [0.7, 4.18, 6.37], [2.01, 7.11, 4.61], [0.83, 6.17, 9.87], [1.43, 0.64, 9.25], [7.48, 9.29, 5.53], [0.72, 6.46, 7.36], [3.0, 7.82, 8.72], [3.5, 1.62, 7.04], [6.55, 6.56, 6.64], [1.33, 1.32, 1.59], [0.52, 8.98, 5.68], [0.57, 0.93, 6.59]], "Si": [[1.87, 3.94, 5.21], [0.54, 0.06, 7.96], [9.05, 2.17, 7.85]]}}, "density": {"method": "The volume that VASP's r²SCAN+rVV10 gave after the learned potential's quench.", "known_error": "It was 4% from the measured density (root mean square) in 45 oxide glasses and dense films.", "g_per_cm3": 8.22}, "thermal_conductivity": {"method": "Calculated by the harmonic theory of Allen and Feldman, in r²SCAN+rVV10 without spin, by our plane-wave PAW DFT code. That relaxed the cell's atoms again at its volume, to 0.003 eV/Å, and found its force constants by perturbation theory, at 500 eV and Γ. They were interpolated to 4×4×4 wavevectors, with the long-ranged forces of the Born charges. A mode's diffusivity sums its couplings to the others by the heat flux, and we gave that sum's delta function a Gaussian's standard deviation of 1.2 meV, which is four spacings of the lower half of the modes. The modes have Bose–Einstein statistics, and the structure is frozen at every temperature. Anharmonicity, the long free paths of sound waves, any electrons' heat and a film's interfaces are left out.", "known_error": "It usually reads low, and it failed its check on films. For about 55 bulk oxide glasses at room temperature, it gave a median 0.8 of the measured value, and 0.65 to 1.1 for eight in ten. About a quarter of those were measured as diffusivities, which we multiplied by our own heat capacities. For 19 oxide and nitride films the median was 0.8 too, but that range was 0.5 to 1.6, and it predicted the changes between one laboratory's films no better than assuming none. In–Zn and In–Ga–Zn oxides read 0.45 to 0.75, and no oxide of Hf or Zr could be checked. Other temperatures are nearly unchecked, and the cold values can be much lower still, as Si₃N₄'s was at 100 K.", "at_300_k_w_per_m_k": 0.852, "along_x_y_and_z_at_300_k_w_per_m_k": [0.833, 0.851, 0.873], "by_temperature_w_per_m_k": {"100 K": 0.398, "150 K": 0.564, "200 K": 0.691, "250 K": 0.784, "300 K": 0.852, "400 K": 0.939, "500 K": 0.989, "600 K": 1.02}}, "dielectric_response": {"method": "Perturbation theory in r²SCAN+rVV10 by our DFT code, on a shifted 2×2×2 mesh, with the ions' part from the harmonic modes at Γ. One soft mode can dominate that part in a cell.", "known_error": "These weren't themselves checked against measurements. In 356 oxide cells both constants were a median 2% above those of a method in VASP, whose static constant erred by about 25% against measured oxides. That one was 1.6 to 1.8 times too high for five of nine films with much La or Zr, and only 0.4 to 0.6 of the four highest measured constants, those of Nb₂O₅, SrTa₂O₆, LaLuO₃ and a bismuth borate.", "electronic_dielectric_constant": 4.08, "static_dielectric_constant": 20.7, "mean_born_charges_e": {"Al": 3.03, "Hf": 4.95, "O": -2.36, "Si": 3.71}}, "run_times": ["r²SCAN+rVV10 relaxation, perturbation theory with a field and Allen–Feldman sums in our DFT code (99 atoms): 711 s on 16 vCPUs (AMD EPYC)."]}